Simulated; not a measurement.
{"formula": "Rb2O", "space_group": "Fm-3m", "property": "relaxed structure and ground state", "method": {"name": "MS2", "program": "VASP 6.6.1", "in_general": "The crystal is relaxed with density functional theory in VASP, a plane-wave PAW code, using MS2, a meta-GGA functional, with spin. DFT starts from a learned potential's guess (PET-MAD or PET-OMat) where that lies near the starting structure, and from the starting structure too where the guess goes far. A few collinear magnetic orders are tried wherever a moment survives, and the relaxation keeps the starting symmetry unless such an order lowers it. All this is at 0 K, for perfectly ordered crystals, without zero-point energy, spin–orbit coupling, a Hubbard U or long-range dispersion forces. VASP gives the energies, forces and stresses, and our own optimiser moves the atoms and the cell, with the stress corrected for the finite cutoff. In our tests, runs on one structure settled in states up to 0.17 eV per atom apart, and volumes were up to 8% too small."}, "structure": {"cell": {"a": 6.714}, "sites": [["Rb", "8c", 0.25, 0.25, 0.25], ["O", "4a", 0, 0, 0]], "relaxed_in": "MS2", "starting_structure": "a measured one from the Crystallography Open Database", "before_relaxation": {"space_group": "Fm-3m", "cell": {"a": 6.74}, "sites": [["Rb", "8c", 0.25, 0.25, 0.25], ["O", "4a", 0, 0, 0]]}}, "values": {"volume_Å3_per_atom": 25.22, "density_g_per_cm3": 4.1, "formation_energy_eV_per_atom": -0.938, "band_gap_eV": 1.61, "least_direct_gap_eV": 2.28, "magnetic_order": "none"}, "measured": ["Measured at an unlisted temperature: a = 6.740 Å (Wyckoff, Crystal Structures, volume 1, 1963; COD 9009067). The relaxed volume is 1.1% smaller."], "notes_on_the_results": {"notes": ["Relaxed Rb₂O: space group Fm-3m, 3 atoms in the primitive cell, 25.22 Å³ per atom, 4.10 g/cm³", "Neighbours: Rb has 4 O at 2.91 Å [RbO₄ tetrahedron]. O has 8 Rb at 2.91 Å [ORb₈ cube]. The shortest Rb–Rb distance is 3.36 Å.", "Formation energy: −0.938 eV per atom, from bcc Rb (space group Im-3m) and O₂ molecules.", "Magnetism: no moments survive from a start with parallel spins.", "Band gap (MS2): 1.61 eV, indirect, from X to Γ. The least direct gap is 2.28 eV, at Γ."]}, "run_times": {"this_calculation": ["VASP, MS2 single point, 2 runs (3 atoms): 25 s (7×7×7 k-mesh) and 31 s (4×4×4 k-mesh, spin-polarised, light settings) on 4 vCPUs.", "The learned potential PET-OMat, finite-difference Hessian to precondition DFT's relaxation (3 atoms): 9 s on 4 vCPUs (Intel Xeon).", "VASP, MS2 relaxation (3 atoms, 4×4×4 k-mesh, 2 steps): 41 s on 4 vCPUs (AMD EPYC).", "VASP, MS2 single point with band energies (3 atoms, 5×5×5 k-mesh, bands at 65 k-points): 84 s on 4 vCPUs (AMD EPYC).", "Together these used 13 vCPU-minutes."]}}